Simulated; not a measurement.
{"series": "XPS lines: Zn on the Al site of amorphous Al₂O₃ in a stack of amorphous Al₂O₃ on amorphous InGaZn₄O₇, by its depth at interface 1, amorphous InGaZn₄O₇ under amorphous Al₂O₃", "what_changes": "its depth. The atom with the hole differs too, as each member says", "about": "These values are gathered from the members' own records, and the series may have further members that aren't given here. A pair of members is compared in the methods that have both. The methods disagree on it if two put it in opposite orders, each by more than any stated margin, and it's otherwise too close to tell if one is within that margin. Signs are counted likewise. A percentage is null where the mean size is within the margin. Agreement between methods doesn't show that they're right.", "quantities": [{"quantity": "the change that the defect makes in an atom's O 1s binding energy, in eV, with the defect in charge −1", "methods_and_checks": ["XPS binding energies by ΔSCF in VASP 6.6.1, with plane waves to 420 eV and PAW potentials, in the screened hybrid HSE06, the meta-GGA r²SCAN and the GGA PBEsol, each self-consistent. A binding energy is the total energy with one core electron taken from one atom, less the ground state's, with the atoms held. The valence electrons relax about the hole. The hole is spherical and has no spin, and the other core electrons are frozen, so there are no multiplets, spin–orbit splittings, satellites or widths. The structures were relaxed beforehand in our DFT code's HSE06. The runs have the one k-point (¼, ¼, ¼). The electron leaves the cell, and the hole's periodic images are removed by this study's own solution of Komsa and Pasquarello's model, with the layers' calculated optical permittivities. That leaves a lone hole at its nearest interface, with the thick layer on each side going on for ever, and with any layer of under 8.5 Å between them as it is. No layer has free carriers. The defect has the lowest form that a search found near its site, from starts that were built by rule or proposed by learned potentials. It's named as it was built, and its bonds show what it became. Only a few of the added and near atoms have a hole. Most near ones were picked for a bond to an added atom or for the largest change of their potential in our DFT code, so they aren't typical. Each charge has the spin that a search for lower electronic states found in our DFT code, and keeps it with the hole. Of the charges that stayed at the defect, those given are up to three that HSE06 has lowest as the Fermi level crosses the upper half of the gap of amorphous InGaZn₄O₇, with the one at its top, and the neutral one of a bare O vacancy. None under −4 was tried, and those over +4 only for some impurities and added protons. The defect's own images are removed by that model too, with static permittivities, and its cell is lined up with the clean stack at the far atoms. Each binding energy is calculated as a difference from the same line in a gas, and put on an absolute scale by the measured O 1s at 539.9 eV in H₂O (as given in Huang, J. Chem. Theory Comput., 20, 7990, 2024). A shift uses no measured value. The valence edge of amorphous InGaZn₄O₇ is its bulk's, at the layer's middle in the clean stack, in each functional's own bands, and a crystal's includes spin–orbit coupling. Its distance from this cell's last filled level is our DFT code's, with r²SCAN's for PBEsol. A measurement from the Fermi level is higher by that level's height over the edge. Against measurements, this study's HSE06 values (r²SCAN's at metals) were off on average by 0.32 eV (28.4%) in 55 shifts of atoms at interfaces or defects (with the right sign in 50 of the 51 of 0.3 eV or more), 0.33 eV (12.1%) in 16 shifts between layers (with the right sign in 16 of the 16 of 0.3 eV or more) and 0.42 eV (42% of a typical shift of 1 eV) in 38 lines counted from another element's or from a metal's Fermi level. Our marks are 25% with nine right signs in ten for each of the first two groups, and 0.5 eV for the third. By those, the first misses. Without GeO₂'s values, whose miss led us to change Ge's PAW file, the first group was 0.29 eV (26.6%) off, and the first misses. 49 more measured values have no calculated one. A measured peak's assignment to a bonding is itself often inferred, and some were measured on another shell, as Ga's and Ge's 3d. Of the shifts in the first two groups, O's 12 were 0.50 eV (32.1%) off. As a test of the frozen core, HSE06's shifts between gas molecules were set against all-electron ΔSCF in PySCF: O 1s was, on average over 15 shifts, 0.02 eV (1%) off. Each value is one atom's, in one small model, and atoms of one bonding differ by a few tenths of an eV in a glass. The core is frozen but for the hole."], "members": [{"member": "Zn in place of Al (built at Al146), 0.2 Å into the amorphous InGaZn₄O₇ from interface 1: O101, 2.4 Å from the defect's centre, with bonds to three Al", "HSE06": -0.74, "r²SCAN": -0.73, "PBEsol": -0.7}, {"member": "Zn in place of Al (built at Al146), 0.2 Å into the amorphous InGaZn₄O₇ from interface 1: O245, bonded to the added Zn, with bonds to two Zn and one Al", "HSE06": -0.99, "r²SCAN": -0.96, "PBEsol": -0.87}, {"member": "Zn in place of Al (built at Al192), 2.1 Å into the amorphous Al₂O₃ from interface 1: O234, bonded to the added Zn, with bonds to two Al and one Zn", "HSE06": -1.16, "r²SCAN": -1.14, "PBEsol": -1.05}, {"member": "Zn in place of Al (built at Al192), 2.1 Å into the amorphous Al₂O₃ from interface 1: O261, bonded to the added Zn, with bonds to two Al and one Zn", "HSE06": -1.02, "r²SCAN": -1.0, "PBEsol": -0.91}, {"member": "Zn in place of Al (built at Al160), 5.2 Å into the amorphous Al₂O₃ from interface 1: O220, bonded to the added Zn, with bonds to two Al and one Zn", "HSE06": -1.3, "r²SCAN": -1.28, "PBEsol": -1.19}, {"member": "Zn in place of Al (built at Al160), 5.2 Å into the amorphous Al₂O₃ from interface 1: O250, bonded to the added Zn, with bonds to two Al and one Zn", "HSE06": -1.15, "r²SCAN": -1.14, "PBEsol": -1.04}], "agreement": {"margin": 0.1, "all methods": {"on_each_member's_sign": {"agree": 6, "disagree": 0}, "on_each_pair's_order": {"agree": 13, "disagree": 0, "too_close_to_tell": 2}}, "r²SCAN against HSE06": {"on_each_member's_sign": {"agree": 6, "disagree": 0}, "on_each_pair's_order": {"agree": 13, "disagree": 0, "too_close_to_tell": 2}, "mean_difference": 0.0183, "mean_absolute_difference_as_percent_of_the_mean_size": 1.7, "mean_absolute_difference_in_changes_between_members_as_percent_of_their_mean_size": 3.8}, "PBEsol against HSE06": {"on_each_member's_sign": {"agree": 6, "disagree": 0}, "on_each_pair's_order": {"agree": 13, "disagree": 0, "too_close_to_tell": 2}, "mean_difference": 0.1, "mean_absolute_difference_as_percent_of_the_mean_size": 9.4, "mean_absolute_difference_in_changes_between_members_as_percent_of_their_mean_size": 11.6}}}, {"quantity": "the added atom's Zn 2p₃/₂ binding energy from the valence edge of amorphous InGaZn₄O₇, in eV, with the defect in charge −1", "methods_and_checks": ["XPS binding energies by ΔSCF in VASP 6.6.1, with plane waves to 420 eV and PAW potentials, in the screened hybrid HSE06, the meta-GGA r²SCAN and the GGA PBEsol, each self-consistent. A binding energy is the total energy with one core electron taken from one atom, less the ground state's, with the atoms held. The valence electrons relax about the hole. The hole is spherical and has no spin, and the other core electrons are frozen, so there are no multiplets, spin–orbit splittings, satellites or widths. The structures were relaxed beforehand in our DFT code's HSE06. The runs have the one k-point (¼, ¼, ¼). The electron leaves the cell, and the hole's periodic images are removed by this study's own solution of Komsa and Pasquarello's model, with the layers' calculated optical permittivities. That leaves a lone hole at its nearest interface, with the thick layer on each side going on for ever, and with any layer of under 8.5 Å between them as it is. No layer has free carriers. The defect has the lowest form that a search found near its site, from starts that were built by rule or proposed by learned potentials. It's named as it was built, and its bonds show what it became. Only a few of the added and near atoms have a hole. Most near ones were picked for a bond to an added atom or for the largest change of their potential in our DFT code, so they aren't typical. Each charge has the spin that a search for lower electronic states found in our DFT code, and keeps it with the hole. Of the charges that stayed at the defect, those given are up to three that HSE06 has lowest as the Fermi level crosses the upper half of the gap of amorphous InGaZn₄O₇, with the one at its top, and the neutral one of a bare O vacancy. None under −4 was tried, and those over +4 only for some impurities and added protons. The defect's own images are removed by that model too, with static permittivities, and its cell is lined up with the clean stack at the far atoms. Each binding energy is calculated as a difference from the same line in a gas, and put on an absolute scale by the measured Zn 2p₃/₂ at 1029.1 eV in Zn (as given in J. Chem. Phys., 68, 696, 1978). A shift uses no measured value. The valence edge of amorphous InGaZn₄O₇ is its bulk's, at the layer's middle in the clean stack, in each functional's own bands, and a crystal's includes spin–orbit coupling. Its distance from this cell's last filled level is our DFT code's, with r²SCAN's for PBEsol. A measurement from the Fermi level is higher by that level's height over the edge. Against measurements, this study's HSE06 values (r²SCAN's at metals) were off on average by 0.32 eV (28.4%) in 55 shifts of atoms at interfaces or defects (with the right sign in 50 of the 51 of 0.3 eV or more), 0.33 eV (12.1%) in 16 shifts between layers (with the right sign in 16 of the 16 of 0.3 eV or more) and 0.42 eV (42% of a typical shift of 1 eV) in 38 lines counted from another element's or from a metal's Fermi level. Our marks are 25% with nine right signs in ten for each of the first two groups, and 0.5 eV for the third. By those, the first misses. Without GeO₂'s values, whose miss led us to change Ge's PAW file, the first group was 0.29 eV (26.6%) off, and the first misses. 49 more measured values have no calculated one. A measured peak's assignment to a bonding is itself often inferred, and some were measured on another shell, as Ga's and Ge's 3d. As a test of the frozen core, HSE06's shifts between gas molecules were set against all-electron ΔSCF in PySCF: Zn 2p was, on average over 2 shifts, 0.07 eV (5%) too small. Each value is one atom's, in one small model, and atoms of one bonding differ by a few tenths of an eV in a glass. The core is frozen but for the hole."], "members": [{"member": "Zn in place of Al (built at Al146), 0.2 Å into the amorphous InGaZn₄O₇ from interface 1: Zn274, added, with bonds to four O", "HSE06": 1018.63, "r²SCAN": 1019.34, "PBEsol": 1019.49}, {"member": "Zn in place of Al (built at Al192), 2.1 Å into the amorphous Al₂O₃ from interface 1: Zn274, added, with bonds to four O", "HSE06": 1018.88, "r²SCAN": 1019.61, "PBEsol": 1019.76}], "agreement": {"margin": 0.1, "all methods": {"on_each_member's_sign": {"agree": 2, "disagree": 0}, "on_each_pair's_order": {"agree": 1, "disagree": 0}}, "r²SCAN against HSE06": {"on_each_member's_sign": {"agree": 2, "disagree": 0}, "on_each_pair's_order": {"agree": 1, "disagree": 0}, "mean_difference": 0.72, "mean_absolute_difference_as_percent_of_the_mean_size": 0.1, "mean_absolute_difference_in_changes_between_members_as_percent_of_their_mean_size": 8.0}, "PBEsol against HSE06": {"on_each_member's_sign": {"agree": 2, "disagree": 0}, "on_each_pair's_order": {"agree": 1, "disagree": 0}, "mean_difference": 0.87, "mean_absolute_difference_as_percent_of_the_mean_size": 0.1, "mean_absolute_difference_in_changes_between_members_as_percent_of_their_mean_size": 8.0}}}]}